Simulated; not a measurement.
{"material": "monolayer GaTe on TiTe₂", "family": "contacts to monolayer semiconductors", "design": {"channel": "GaTe", "contact": "TiTe2", "face": null}, "system": "monolayer GaTe on TiTe₂", "channel": "GaTe", "contact": "TiTe₂", "contact_structure": "1T", "contact_face": "(0001)", "method": "One unstrained sheet on a slab of the contact, relaxed in r²SCAN+rVV10 by our DFT code, with 0.1 eV of Gaussian smearing, from a structure that the learned potential PET-MAD had chosen and relaxed. The free sheet's HSE06 band edges, with spin–orbit shifts from r²SCAN in VASP, are placed by the electrostatic potential at the sheet's innermost atoms. The values are the cells' weighted mean.", "check_against_measurements": {"summary": "Against published spectra of 18 monolayers on clean conductors (such as those of Bruix et al.), hole barriers were 0.20 eV off (root mean square, and 0.64 at worst), and the change from one channel to another 0.13 eV off, while three monolayer transistors' electron barriers (Xing et al. and Liu et al.) were 0.16 to 0.63 eV under the calculated ones. The change from one contact to another is much less sure: in those spectra it was 0.23 eV off, no better than predicting no change (0.20), and in devices, mostly of thicker flakes that were calculated as one sheet, it was 0.34 eV off against 0.42, a gain that rests on one laboratory's series, with only 5 of 14 large calculated changes measured at half their size or more. One more measured contact gave no result, as its relaxation didn't settle. A later comparison, with one spectrum each of MoSSe, WSSe, PtTe₂, phosphorene, arsenene and PbI₂ (such as that of Sakano et al.), was worse: their hole barriers were 0.38 eV off (0.73 for phosphorene), and a change of channel 0.41 eV, against 0.73 for predicting none. Beyond those, only the dichalcogenides of Mo and W, PtSe₂, InSe and GaSe were compared. The other properties, the metallic compounds and most of the other contacts weren't.", "properties": {"electron barrier": {"bar": "missed, with an error of 0.23 eV in a change of contact in spectra, against 0.20 for predicting no change, though it met the bar in devices and, over all the spectra, for a change of channel", "least_change_taken_as_resolved": "0.45 eV"}, "hole barrier": {"bar": "missed, with an error of 0.23 eV in a change of contact in spectra, against 0.20 for predicting no change, though it met the bar in devices and, over all the spectra, for a change of channel", "least_change_taken_as_resolved": "0.45 eV"}}, "failed": {"a barrier's change between two contacts, against spectra": "an error in a change of 0.23 eV, against a bar of 0.40 and 0.20 for predicting no change, though it beat that against devices"}}, "limits": "This is an ideal, clean and static contact to an undoped sheet, unlike a metal that is evaporated straight onto one. The free sheet's edges are moved rigidly, which leaves out the contact's screening of the gap and the mixing of their states. Barriers read from transistors can be far lower. Only pure Fe, Co and Ni have spin, and no charge density wave is looked for, though a contact's free top layer can relax into one. The sheet can shift one thin slab's work function by up to about 0.3 eV.", "definitions": "The electron barrier is the sheet's conduction edge less the Fermi level, and the hole barrier the Fermi level less its valence edge. The spacing is between the two facing planes of atoms. The work of separation parts the two without letting either relax.", "free_sheet": {"structure": "GaSe type", "lattice_A": [4.064, 4.064], "ionisation_energy_eV": 5.626, "electron_affinity_eV": 3.504}, "values": {"electron_barrier_eV": 1.312, "hole_barrier_eV": 0.81, "work_function_of_slab_underside_eV": 5.021, "vacuum_level_change_on_adding_sheet_eV": -0.203, "rigid_work_of_separation_J_per_m2": 0.228, "spacing_between_outer_planes_A": 3.77}, "cells": [{"contact_thickness": "2 layers", "contact_strains": [0.0318, 0.0318], "area_A2": 171.63, "weight": 0.313, "values": {"electron_barrier_eV": 1.387, "hole_barrier_eV": 0.735, "work_function_of_slab_underside_eV": 5.132, "vacuum_level_change_on_adding_sheet_eV": -0.239, "rigid_work_of_separation_J_per_m2": 0.223, "spacing_between_outer_planes_A": 3.729}, "largest_force_eV_per_A": 0.025, "structure_from_learned_potential": {"cell_A": [[-0.0, 14.078, 0.0], [-12.192, -7.039, 0.0], [0.0, 0.0, 32.503]], "symbols": ["Ga", "Ga", "Te", "Te", "Ga", "Ga", "Te", "Te", "Ga", "Ga", "Te", "Te", "Ga", "Ga", "Te", "Te", "Ga", "Ga", "Te", "Te", "Ga", "Ga", "Te", "Te", "Ga", "Ga", "Te", "Te", "Ga", "Ga", "Te", "Te", "Ga", "Ga", "Te", "Te", "Ga", "Ga", "Te", "Te", "Ga", "Ga", "Te", "Te", "Ga", "Ga", "Te", "Te", "Te", "Te", "Te", "Te", "Te", "Te", "Te", "Te", "Te", "Te", "Te", "Te", "Te", "Ti", "Ti", "Ti", "Ti", "Ti", "Ti", "Ti", "Ti", "Ti", "Ti", "Ti", "Ti", "Ti", "Te", "Te", "Te", "Te", "Te", "Te", "Te", "Te", "Te", "Te", "Te", "Te", "Te", "Te", "Te", "Te", "Te", "Te", "Te", "Te", "Te", "Te", "Te", "Te", "Te", "Te", "Ti", "Ti", "Ti", "Ti", "Ti", "Ti", "Ti", "Ti", "Ti", "Ti", "Ti", "Ti", "Ti", "Te", "Te", "Te", "Te", "Te", "Te", "Te", "Te", "Te", "Te", "Te", "Te", "Te"], "positions_A": [[-12.292, 5.508, 24.226], [-12.286, 5.51, 21.801], [-12.296, 7.856, 25.497], [-12.308, 7.863, 20.554], [-8.235, 5.508, 24.219], [-8.234, 5.51, 21.791], [-8.24, 7.849, 25.503], [-8.227, 7.851, 20.515], [-10.264, 9.025, 24.213], [-10.258, 9.029, 21.784], [-10.276, 11.374, 25.478], [-10.274, 11.36, 20.498], [-12.305, 12.545, 24.191], [-12.302, 12.544, 21.759], [-12.292, 14.886, 25.476], [-12.292, 14.89, 20.49], [-6.204, 9.008, 24.222], [-6.196, 9.002, 21.794], [-6.22, 11.358, 25.494], [-6.184, 11.341, 20.535], [-8.241, 12.53, 24.194], [-8.237, 12.524, 21.763], [-8.248, 14.876, 25.475], [-8.229, 14.87, 20.508], [-10.267, 16.062, 24.188], [-10.264, 16.06, 21.757], [-10.261, 18.398, 25.488], [-10.258, 18.425, 20.521], [-2.14, 9.011, 24.209], [-2.131, 9.001, 21.78], [-2.132, 11.357, 25.492], [-2.127, 11.369, 20.563], [-4.178, 12.531, 24.242], [-4.175, 12.524, 21.82], [-4.184, 14.888, 25.499], [-4.177, 14.872, 20.571], [-6.217, 16.064, 24.219], [-6.222, 16.06, 21.793], [-6.211, 18.406, 25.503], [-6.218, 18.4, 20.519], [-2.149, 16.067, 24.238], [-2.149, 16.068, 21.814], [-2.142, 18.423, 25.488], [-2.163, 18.401, 20.53], [-4.188, 19.582, 24.217], [-4.189, 19.575, 21.789], [-4.169, 21.924, 25.501], [-4.166, 21.913, 20.516], [-0.011, -0.028, 16.823], [-0.916, 3.767, 16.853], [-3.727, 1.09, 16.8], [-6.564, -1.585, 16.846], [-9.376, -4.337, 16.885], [-1.893, 7.584, 16.884], [-4.664, 4.876, 16.882], [-7.484, 2.184, 16.87], [-10.312, -0.535, 16.89], [-2.843, 11.387, 16.813], [-5.642, 8.686, 16.891], [-8.445, 5.945, 16.901], [-11.281, 3.243, 16.868], [-1.536, 1.606, 15.167], [-2.481, 5.398, 15.222], [-5.303, 2.725, 15.199], [-8.14, 0.021, 15.214], [-10.92, -2.718, 15.226], [-3.466, 9.184, 15.212], [-6.254, 6.491, 15.25], [-9.077, 3.776, 15.232], [-11.895, 1.056, 15.236], [-4.395, -1.074, 15.162], [-7.201, -3.783, 15.225], [-9.99, 7.552, 15.224], [-0.643, 11.873, 15.179], [-2.184, -0.549, 13.518], [-3.116, 3.265, 13.54], [-5.957, 0.568, 13.536], [-8.752, -2.157, 13.559], [-11.531, -4.874, 13.548], [-4.074, 7.027, 13.569], [-6.884, 4.35, 13.569], [-9.705, 1.632, 13.563], [-0.304, 5.951, 13.562], [-5.021, 10.817, 13.544], [-7.806, 8.117, 13.574], [-10.616, 5.404, 13.555], [-1.262, 9.716, 13.549], [0.0, 0.0, 10.317], [-0.938, 3.79, 10.317], [-3.751, 1.083, 10.317], [-6.565, -1.624, 10.317], [-9.378, -4.332, 10.317], [-1.876, 7.58, 10.317], [-4.689, 4.873, 10.317], [-7.502, 2.166, 10.317], [-10.316, -0.541, 10.317], [-2.813, 11.37, 10.317], [-5.627, 8.663, 10.317], [-8.44, 5.956, 10.317], [-11.254, 3.249, 10.317], [-1.563, 1.624, 8.659], [-2.501, 5.414, 8.659], [-5.314, 2.707, 8.659], [-8.128, 0.0, 8.659], [-10.941, -2.707, 8.659], [-3.439, 9.205, 8.659], [-6.252, 6.497, 8.659], [-9.066, 3.79, 8.659], [-11.879, 1.083, 8.659], [-4.376, -1.083, 8.659], [-7.19, -3.79, 8.659], [-10.003, 7.58, 8.659], [-0.625, 11.912, 8.659], [-2.188, -0.541, 7.0], [-3.126, 3.249, 7.0], [-5.94, 0.541, 7.0], [-8.753, -2.166, 7.0], [-11.566, -4.873, 7.0], [-4.064, 7.039, 7.0], [-6.877, 4.332, 7.0], [-9.691, 1.624, 7.0], [-0.313, 5.956, 7.0], [-5.002, 10.829, 7.0], [-7.815, 8.122, 7.0], [-10.628, 5.414, 7.0], [-1.25, 9.746, 7.0]]}, "structure_after_dft": {"cell_A": [[-0.0, 14.078, 0.0], [-12.192, -7.039, 0.0], [0.0, 0.0, 32.503]], "symbols": ["Ga", "Ga", "Te", "Te", "Ga", "Ga", "Te", "Te", "Ga", "Ga", "Te", "Te", "Ga", "Ga", "Te", "Te", "Ga", "Ga", "Te", "Te", "Ga", "Ga", "Te", "Te", "Ga", "Ga", "Te", "Te", "Ga", "Ga", "Te", "Te", "Ga", "Ga", "Te", "Te", "Ga", "Ga", "Te", "Te", "Ga", "Ga", "Te", "Te", "Ga", "Ga", "Te", "Te", "Te", "Te", "Te", "Te", "Te", "Te", "Te", "Te", "Te", "Te", "Te", "Te", "Te", "Ti", "Ti", "Ti", "Ti", "Ti", "Ti", "Ti", "Ti", "Ti", "Ti", "Ti", "Ti", "Ti", "Te", "Te", "Te", "Te", "Te", "Te", "Te", "Te", "Te", "Te", "Te", "Te", "Te", "Te", "Te", "Te", "Te", "Te", "Te", "Te", "Te", "Te", "Te", "Te", "Te", "Te", "Ti", "Ti", "Ti", "Ti", "Ti", "Ti", "Ti", "Ti", "Ti", "Ti", "Ti", "Ti", "Ti", "Te", "Te", "Te", "Te", "Te", "Te", "Te", "Te", "Te", "Te", "Te", "Te", "Te"], "positions_A": [[-12.293, 5.502, 24.253], [-12.284, 5.509, 21.829], [-12.297, 7.854, 25.5], [-12.309, 7.864, 20.581], [-8.237, 5.504, 24.237], [-8.237, 5.511, 21.809], [-8.24, 7.845, 25.504], [-8.233, 7.85, 20.532], [-10.262, 9.022, 24.235], [-10.255, 9.032, 21.807], [-10.277, 11.369, 25.486], [-10.275, 11.364, 20.522], [-12.305, 12.538, 24.216], [-12.305, 12.54, 21.785], [-12.295, 14.88, 25.483], [-12.297, 14.889, 20.522], [-6.205, 9.006, 24.24], [-6.2, 8.998, 21.812], [-6.218, 11.354, 25.499], [-6.193, 11.342, 20.56], [-8.24, 12.53, 24.225], [-8.242, 12.526, 21.795], [-8.248, 14.875, 25.487], [-8.24, 14.871, 20.535], [-10.269, 16.06, 24.219], [-10.269, 16.061, 21.788], [-10.261, 18.396, 25.498], [-10.263, 18.423, 20.542], [-2.141, 9.009, 24.235], [-2.134, 9.001, 21.807], [-2.134, 11.355, 25.501], [-2.126, 11.369, 20.587], [-4.176, 12.529, 24.261], [-4.176, 12.521, 21.839], [-4.184, 14.884, 25.504], [-4.187, 14.872, 20.596], [-6.218, 16.059, 24.243], [-6.231, 16.06, 21.817], [-6.212, 18.404, 25.504], [-6.222, 18.398, 20.539], [-2.148, 16.063, 24.256], [-2.154, 16.07, 21.832], [-2.143, 18.417, 25.494], [-2.167, 18.404, 20.548], [-4.185, 19.576, 24.237], [-4.192, 19.574, 21.809], [-4.172, 21.919, 25.502], [-4.168, 21.913, 20.538], [-0.001, -0.027, 16.792], [-0.916, 3.773, 16.816], [-3.734, 1.089, 16.775], [-6.567, -1.596, 16.808], [-9.373, -4.339, 16.84], [-1.888, 7.574, 16.834], [-4.67, 4.875, 16.839], [-7.494, 2.181, 16.829], [-10.315, -0.536, 16.84], [-2.837, 11.372, 16.782], [-5.641, 8.674, 16.843], [-8.443, 5.944, 16.852], [-11.276, 3.234, 16.823], [-1.542, 1.614, 15.148], [-2.491, 5.401, 15.176], [-5.31, 2.721, 15.169], [-8.135, 0.017, 15.169], [-10.923, -2.713, 15.178], [-3.46, 9.188, 15.172], [-6.256, 6.492, 15.2], [-9.076, 3.784, 15.184], [-11.894, 1.067, 15.173], [-4.388, -1.074, 15.144], [-7.193, -3.784, 15.18], [-9.993, 7.563, 15.18], [-0.639, 11.889, 15.151], [-2.186, -0.546, 13.504], [-3.119, 3.257, 13.521], [-5.951, 0.562, 13.517], [-8.751, -2.159, 13.533], [-11.541, -4.874, 13.525], [-4.073, 7.028, 13.538], [-6.882, 4.344, 13.539], [-9.7, 1.63, 13.532], [-0.307, 5.948, 13.533], [-5.016, 10.822, 13.521], [-7.809, 8.118, 13.542], [-10.621, 5.406, 13.528], [-1.263, 9.724, 13.522], [0.0, 0.0, 10.313], [-0.938, 3.79, 10.313], [-3.751, 1.083, 10.313], [-6.565, -1.624, 10.313], [-9.378, -4.332, 10.313], [-1.876, 7.58, 10.313], [-4.689, 4.873, 10.313], [-7.502, 2.166, 10.313], [-10.316, -0.541, 10.313], [-2.813, 11.37, 10.313], [-5.627, 8.663, 10.313], [-8.44, 5.956, 10.313], [-11.254, 3.249, 10.313], [-1.563, 1.624, 8.675], [-2.501, 5.414, 8.675], [-5.314, 2.707, 8.675], [-8.128, 0.0, 8.675], [-10.941, -2.707, 8.675], [-3.439, 9.205, 8.675], [-6.252, 6.497, 8.675], [-9.066, 3.79, 8.675], [-11.879, 1.083, 8.675], [-4.376, -1.083, 8.675], [-7.19, -3.79, 8.675], [-10.003, 7.58, 8.675], [-0.625, 11.912, 8.675], [-2.188, -0.541, 7.017], [-3.126, 3.249, 7.017], [-5.94, 0.541, 7.017], [-8.753, -2.166, 7.017], [-11.566, -4.873, 7.017], [-4.064, 7.039, 7.017], [-6.877, 4.332, 7.017], [-9.691, 1.624, 7.017], [-0.313, 5.956, 7.017], [-5.002, 10.829, 7.017], [-7.815, 8.122, 7.017], [-10.628, 5.414, 7.017], [-1.25, 9.746, 7.017]]}}, {"contact_thickness": "2 layers", "contact_strains": [-0.0145, -0.0145], "area_A2": 228.84, "weight": 0.687, "values": {"electron_barrier_eV": 1.278, "hole_barrier_eV": 0.845, "work_function_of_slab_underside_eV": 4.971, "vacuum_level_change_on_adding_sheet_eV": -0.186, "rigid_work_of_separation_J_per_m2": 0.231, "spacing_between_outer_planes_A": 3.788}, "largest_force_eV_per_A": 0.03, "structure_from_learned_potential": {"cell_A": [[16.255, 0.0, 0.0], [-8.128, 14.078, 0.0], [0.0, 0.0, 33.028]], "symbols": ["Ga", "Ga", "Te", "Te", "Ga", "Ga", "Te", "Te", "Ga", "Ga", "Te", "Te", "Ga", "Ga", "Te", "Te", "Ga", "Ga", "Te", "Te", "Ga", "Ga", "Te", "Te", "Ga", "Ga", "Te", "Te", "Ga", "Ga", "Te", "Te", "Ga", "Ga", "Te", "Te", "Ga", "Ga", "Te", "Te", "Ga", "Ga", "Te", "Te", "Ga", "Ga", "Te", "Te", "Ga", "Ga", "Te", "Te", "Ga", "Ga", "Te", "Te", "Ga", "Ga", "Te", "Te", "Ga", "Ga", "Te", "Te", "Te", "Te", "Te", "Te", "Te", "Te", "Te", "Te", "Te", "Te", "Te", "Te", "Te", "Te", "Te", "Te", "Te", "Te", "Te", "Ti", "Ti", "Ti", "Ti", "Ti", "Ti", "Ti", "Ti", "Ti", "Ti", "Ti", "Ti", "Ti", "Ti", "Ti", "Ti", "Ti", "Ti", "Ti", "Te", "Te", "Te", "Te", "Te", "Te", "Te", "Te", "Te", "Te", "Te", "Te", "Te", "Te", "Te", "Te", "Te", "Te", "Te", "Te", "Te", "Te", "Te", "Te", "Te", "Te", "Te", "Te", "Te", "Te", "Te", "Te", "Te", "Te", "Te", "Te", "Te", "Te", "Ti", "Ti", "Ti", "Ti", "Ti", "Ti", "Ti", "Ti", "Ti", "Ti", "Ti", "Ti", "Ti", "Ti", "Ti", "Ti", "Ti", "Ti", "Ti", "Te", "Te", "Te", "Te", "Te", "Te", "Te", "Te", "Te", "Te", "Te", "Te", "Te", "Te", "Te", "Te", "Te", "Te", "Te"], "positions_A": [[8.152, 3.797, 24.727], [8.151, 3.79, 22.301], [8.159, 6.147, 25.996], [8.153, 6.14, 21.057], [6.122, 7.328, 24.735], [6.124, 7.327, 22.308], [6.123, 9.666, 26.022], [6.14, 9.668, 21.032], [4.109, 10.848, 24.726], [4.117, 10.85, 22.3], [4.098, 13.188, 26.011], [4.093, 13.19, 21.025], [2.06, 14.349, 24.736], [2.063, 14.342, 22.309], [2.065, 16.706, 25.991], [2.078, 16.695, 21.067], [12.232, 3.801, 24.727], [12.241, 3.798, 22.302], [12.224, 6.15, 25.995], [12.226, 6.156, 21.057], [10.188, 7.328, 24.727], [10.188, 7.329, 22.301], [10.195, 9.666, 26.018], [10.188, 9.67, 21.031], [8.158, 10.83, 24.748], [8.161, 10.823, 22.324], [8.154, 13.188, 26.0], [8.165, 13.165, 21.069], [6.121, 14.364, 24.726], [6.122, 14.361, 22.296], [6.124, 16.701, 26.018], [6.143, 16.707, 21.032], [16.28, 3.805, 24.751], [16.28, 3.803, 22.327], [16.287, 6.152, 26.021], [16.292, 6.13, 21.034], [14.263, 7.323, 24.732], [14.27, 7.32, 22.304], [14.252, 9.666, 26.012], [14.258, 9.656, 21.028], [12.221, 10.833, 24.728], [12.225, 10.826, 22.299], [12.224, 13.181, 26.001], [12.242, 13.193, 21.073], [10.19, 14.362, 24.736], [10.193, 14.359, 22.314], [10.197, 16.71, 26.005], [10.178, 16.71, 21.062], [20.355, 3.804, 24.725], [20.36, 3.801, 22.295], [20.352, 6.146, 26.008], [20.366, 6.148, 21.029], [18.317, 7.306, 24.727], [18.321, 7.294, 22.301], [18.319, 9.668, 25.974], [18.316, 9.667, 21.092], [16.271, 10.852, 24.733], [16.265, 10.852, 22.308], [16.29, 13.186, 26.028], [16.282, 13.189, 21.033], [14.264, 14.365, 24.751], [14.271, 14.364, 22.327], [14.253, 16.712, 26.018], [14.256, 16.691, 21.03], [-4.716, 12.59, 17.3], [-4.27, 8.888, 17.334], [-1.271, 11.127, 17.328], [1.722, 13.339, 17.327], [-0.856, 7.421, 17.326], [2.147, 9.633, 17.284], [5.145, 11.848, 17.326], [-0.416, 3.709, 17.33], [2.556, 5.93, 17.324], [5.564, 8.144, 17.322], [8.551, 10.382, 17.326], [0.006, 0.02, 17.299], [3.013, 2.217, 17.302], [5.994, 4.458, 17.331], [9.003, 6.682, 17.306], [6.418, 0.737, 17.328], [9.397, 2.974, 17.302], [12.413, 5.168, 17.307], [12.828, 1.481, 17.33], [-3.408, 10.858, 15.591], [-2.986, 7.156, 15.589], [0.001, 9.383, 15.579], [3.01, 11.611, 15.579], [0.431, 5.678, 15.585], [3.435, 7.89, 15.577], [6.426, 10.117, 15.582], [0.867, 1.982, 15.572], [3.862, 4.201, 15.588], [6.857, 6.419, 15.584], [9.853, 8.652, 15.584], [-6.844, 12.342, 15.571], [4.293, 0.484, 15.573], [7.267, 2.712, 15.582], [10.276, 4.936, 15.573], [-0.415, 13.089, 15.585], [10.7, 1.231, 15.586], [13.706, 3.443, 15.584], [5.992, 13.826, 15.587], [-2.558, 12.838, 13.845], [-2.138, 9.138, 13.845], [0.861, 11.366, 13.846], [3.855, 13.589, 13.842], [1.285, 7.656, 13.845], [4.285, 9.88, 13.844], [7.27, 12.104, 13.842], [1.719, 3.961, 13.844], [4.714, 6.173, 13.841], [7.708, 8.4, 13.846], [-5.551, 10.621, 13.842], [2.144, 0.249, 13.839], [5.136, 2.475, 13.841], [8.129, 4.695, 13.843], [11.131, 6.922, 13.845], [8.558, 0.991, 13.848], [11.557, 3.207, 13.845], [-1.708, 5.434, 13.849], [14.975, 1.728, 13.841], [-4.706, 12.596, 10.479], [-4.278, 8.891, 10.479], [-1.283, 11.114, 10.479], [1.711, 13.337, 10.479], [-0.856, 7.409, 10.479], [2.139, 9.632, 10.479], [5.133, 11.855, 10.479], [-0.428, 3.705, 10.479], [2.567, 5.927, 10.479], [5.561, 8.15, 10.479], [8.556, 10.373, 10.479], [0.0, 0.0, 10.479], [2.994, 2.223, 10.479], [5.989, 4.446, 10.479], [8.983, 6.668, 10.479], [6.417, 0.741, 10.479], [9.411, 2.964, 10.479], [12.405, 5.186, 10.479], [12.833, 1.482, 10.479], [-3.422, 10.867, 8.743], [-2.994, 7.162, 8.743], [0.0, 9.385, 8.743], [2.994, 11.608, 8.743], [0.428, 5.68, 8.743], [3.422, 7.903, 8.743], [6.417, 10.126, 8.743], [0.856, 1.976, 8.743], [3.85, 4.199, 8.743], [6.844, 6.421, 8.743], [9.839, 8.644, 8.743], [-6.844, 12.349, 8.743], [4.278, 0.494, 8.743], [7.272, 2.717, 8.743], [10.267, 4.94, 8.743], [-0.428, 13.09, 8.743], [10.694, 1.235, 8.743], [13.689, 3.458, 8.743], [5.989, 13.831, 8.743], [-2.567, 12.843, 7.0], [-2.139, 9.138, 7.0], [0.856, 11.361, 7.0], [3.85, 13.584, 7.0], [1.283, 7.656, 7.0], [4.278, 9.879, 7.0], [7.272, 12.102, 7.0], [1.711, 3.952, 7.0], [4.706, 6.174, 7.0], [7.7, 8.397, 7.0], [-5.561, 10.62, 7.0], [2.139, 0.247, 7.0], [5.133, 2.47, 7.0], [8.128, 4.692, 7.0], [11.122, 6.915, 7.0], [8.556, 0.988, 7.0], [11.55, 3.211, 7.0], [-1.711, 5.434, 7.0], [14.972, 1.729, 7.0]]}, "structure_after_dft": {"cell_A": [[16.255, 0.0, 0.0], [-8.128, 14.078, 0.0], [0.0, 0.0, 33.028]], "symbols": ["Ga", "Ga", "Te", "Te", "Ga", "Ga", "Te", "Te", "Ga", "Ga", "Te", "Te", "Ga", "Ga", "Te", "Te", "Ga", "Ga", "Te", "Te", "Ga", "Ga", "Te", "Te", "Ga", "Ga", "Te", "Te", "Ga", "Ga", "Te", "Te", "Ga", "Ga", "Te", "Te", "Ga", "Ga", "Te", "Te", "Ga", "Ga", "Te", "Te", "Ga", "Ga", "Te", "Te", "Ga", "Ga", "Te", "Te", "Ga", "Ga", "Te", "Te", "Ga", "Ga", "Te", "Te", "Ga", "Ga", "Te", "Te", "Te", "Te", "Te", "Te", "Te", "Te", "Te", "Te", "Te", "Te", "Te", "Te", "Te", "Te", "Te", "Te", "Te", "Te", "Te", "Ti", "Ti", "Ti", "Ti", "Ti", "Ti", "Ti", "Ti", "Ti", "Ti", "Ti", "Ti", "Ti", "Ti", "Ti", "Ti", "Ti", "Ti", "Ti", "Te", "Te", "Te", "Te", "Te", "Te", "Te", "Te", "Te", "Te", "Te", "Te", "Te", "Te", "Te", "Te", "Te", "Te", "Te", "Te", "Te", "Te", "Te", "Te", "Te", "Te", "Te", "Te", "Te", "Te", "Te", "Te", "Te", "Te", "Te", "Te", "Te", "Te", "Ti", "Ti", "Ti", "Ti", "Ti", "Ti", "Ti", "Ti", "Ti", "Ti", "Ti", "Ti", "Ti", "Ti", "Ti", "Ti", "Ti", "Ti", "Ti", "Te", "Te", "Te", "Te", "Te", "Te", "Te", "Te", "Te", "Te", "Te", "Te", "Te", "Te", "Te", "Te", "Te", "Te", "Te"], "positions_A": [[8.153, 3.792, 24.742], [8.152, 3.789, 22.315], [8.155, 6.144, 25.994], [8.15, 6.139, 21.068], [6.121, 7.325, 24.74], [6.12, 7.33, 22.311], [6.123, 9.664, 26.012], [6.137, 9.671, 21.034], [4.108, 10.846, 24.732], [4.116, 10.853, 22.304], [4.095, 13.184, 26.004], [4.09, 13.191, 21.026], [2.06, 14.346, 24.739], [2.06, 14.34, 22.31], [2.065, 16.699, 25.99], [2.075, 16.699, 21.074], [12.232, 3.798, 24.743], [12.238, 3.801, 22.317], [12.224, 6.149, 25.993], [12.221, 6.156, 21.067], [10.186, 7.324, 24.743], [10.185, 7.328, 22.316], [10.195, 9.665, 26.011], [10.188, 9.666, 21.038], [8.159, 10.826, 24.75], [8.162, 10.822, 22.324], [8.153, 13.183, 25.993], [8.161, 13.167, 21.073], [6.12, 14.359, 24.733], [6.118, 14.361, 22.302], [6.126, 16.697, 26.012], [6.133, 16.708, 21.038], [16.278, 3.801, 24.751], [16.275, 3.802, 22.326], [16.287, 6.146, 26.011], [16.29, 6.131, 21.035], [14.264, 7.318, 24.737], [14.27, 7.32, 22.308], [14.252, 9.661, 26.004], [14.253, 9.655, 21.03], [12.223, 10.83, 24.734], [12.225, 10.828, 22.304], [12.225, 13.179, 25.994], [12.238, 13.195, 21.074], [10.19, 14.358, 24.744], [10.192, 14.359, 22.32], [10.193, 16.707, 25.996], [10.175, 16.71, 21.066], [20.354, 3.801, 24.732], [20.358, 3.803, 22.3], [20.352, 6.142, 26.002], [20.364, 6.148, 21.03], [18.319, 7.301, 24.733], [18.323, 7.293, 22.305], [18.319, 9.663, 25.966], [18.315, 9.666, 21.098], [16.27, 10.845, 24.738], [16.262, 10.85, 22.311], [16.288, 13.182, 26.016], [16.278, 13.188, 21.034], [14.263, 14.361, 24.752], [14.269, 14.366, 22.326], [14.249, 16.706, 26.011], [14.256, 16.696, 21.037], [-4.713, 12.586, 17.25], [-4.272, 8.886, 17.278], [-1.272, 11.12, 17.272], [1.722, 13.336, 17.271], [-0.859, 7.414, 17.269], [2.145, 9.629, 17.234], [5.143, 11.845, 17.271], [-0.418, 3.705, 17.273], [2.558, 5.924, 17.269], [5.563, 8.139, 17.27], [8.551, 10.375, 17.271], [0.005, 0.011, 17.249], [3.01, 2.213, 17.253], [5.993, 4.449, 17.276], [9.0, 6.673, 17.252], [6.419, 0.732, 17.272], [9.401, 2.967, 17.246], [12.411, 5.168, 17.252], [12.832, 1.477, 17.275], [-3.417, 10.863, 15.543], [-2.996, 7.159, 15.54], [-0.003, 9.39, 15.534], [3.002, 11.612, 15.534], [0.422, 5.686, 15.535], [3.423, 7.897, 15.532], [6.416, 10.119, 15.535], [0.864, 1.985, 15.53], [3.852, 4.203, 15.542], [6.851, 6.422, 15.538], [9.845, 8.654, 15.537], [-6.853, 12.351, 15.53], [4.282, 0.485, 15.53], [7.261, 2.717, 15.535], [10.269, 4.94, 15.527], [-0.42, 13.092, 15.536], [10.693, 1.238, 15.537], [13.696, 3.449, 15.535], [5.987, 13.83, 15.541], [-2.559, 12.834, 13.814], [-2.138, 9.134, 13.816], [0.861, 11.361, 13.812], [3.854, 13.583, 13.814], [1.283, 7.654, 13.811], [4.282, 9.874, 13.811], [7.269, 12.097, 13.813], [1.716, 3.956, 13.814], [4.712, 6.169, 13.815], [7.706, 8.394, 13.815], [-5.555, 10.619, 13.814], [2.142, 0.244, 13.808], [5.132, 2.467, 13.813], [8.127, 4.689, 13.811], [11.127, 6.917, 13.812], [8.557, 0.987, 13.814], [11.556, 3.204, 13.81], [-1.71, 5.429, 13.815], [14.977, 1.723, 13.813], [-4.706, 12.596, 10.501], [-4.278, 8.891, 10.501], [-1.283, 11.114, 10.501], [1.711, 13.337, 10.501], [-0.856, 7.409, 10.501], [2.139, 9.632, 10.501], [5.133, 11.855, 10.501], [-0.428, 3.705, 10.501], [2.567, 5.927, 10.501], [5.561, 8.15, 10.501], [8.556, 10.373, 10.501], [0.0, 0.0, 10.501], [2.994, 2.223, 10.501], [5.989, 4.446, 10.501], [8.983, 6.668, 10.501], [6.417, 0.741, 10.501], [9.411, 2.964, 10.501], [12.405, 5.186, 10.501], [12.833, 1.482, 10.501], [-3.422, 10.867, 8.784], [-2.994, 7.162, 8.784], [0.0, 9.385, 8.784], [2.994, 11.608, 8.784], [0.428, 5.68, 8.784], [3.422, 7.903, 8.784], [6.417, 10.126, 8.784], [0.856, 1.976, 8.784], [3.85, 4.199, 8.784], [6.844, 6.421, 8.784], [9.839, 8.644, 8.784], [-6.844, 12.349, 8.784], [4.278, 0.494, 8.784], [7.272, 2.717, 8.784], [10.267, 4.94, 8.784], [-0.428, 13.09, 8.784], [10.694, 1.235, 8.784], [13.689, 3.458, 8.784], [5.989, 13.831, 8.784], [-2.567, 12.843, 7.05], [-2.139, 9.138, 7.05], [0.856, 11.361, 7.05], [3.85, 13.584, 7.05], [1.283, 7.656, 7.05], [4.278, 9.879, 7.05], [7.272, 12.102, 7.05], [1.711, 3.952, 7.05], [4.706, 6.174, 7.05], [7.7, 8.397, 7.05], [-5.561, 10.62, 7.05], [2.139, 0.247, 7.05], [5.133, 2.47, 7.05], [8.128, 4.692, 7.05], [11.122, 6.915, 7.05], [8.556, 0.988, 7.05], [11.55, 3.211, 7.05], [-1.711, 5.434, 7.05], [14.972, 1.729, 7.05]]}}], "run_times": ["starting structure from the learned potential PET-MAD, 2 runs (126 to 178 atoms): 39 to 53 s each on 16 vCPUs (AMD EPYC).", "r²SCAN+rVV10 relaxation in our DFT code, 2 runs (126 to 178 atoms): 721 to 1,303 s each on 60 vCPUs (AMD EPYC).", "r²SCAN+rVV10 single point in our DFT code, 2 runs (126 to 178 atoms): 287 to 315 s each on 60 vCPUs (AMD EPYC).", "r²SCAN+rVV10 single points on the whole and its two parts in our DFT code, 2 runs (126 to 178 atoms): 480 to 569 s each on 60 vCPUs (Intel Xeon)."]}